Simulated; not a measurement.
{"formula": "Np2O4F", "space_group": "C2/m", "property": "altermagnetism and spin splitting", "method": {"name": "r²SCAN+U (U = 1 eV on Np)", "program": "dft", "known_error": "Its classing of a given order agreed with a second analysis for all 137 antiferromagnets in our tests, so it is as sure as the calculated order and structure."}, "notes": ["These values belong to the calculated collinear order, which may well not be the real one, and another order would have others.", "The values leave out spin–orbit coupling.", "The remaining notes are on the crystal's structure and ground state.", "The moments on neptunium are the spins alone, without the orbital moment, which opposes the spin and is usually as large or larger. The real moments on neptunium, and their order, may be quite different, or they may vanish.", "An order of f orbitals can distort a crystal far more here than it really does.", "r²SCAN+U can choose the wrong magnetic order, or give one to a crystal that really has none."], "caution": "The crystal's structure or ground state is in some doubt; see the notes after the results.", "structure": {"cell": {"a": 6.68, "b": 3.665, "c": 8.208, "beta": 108.66}, "sites": [["Np", "4i", 0.0951, 0, 0.292], ["O", "4i", 0.2021, 0, 0.5998], ["O", "4i", 0.4025, 0, 0.2188], ["F", "2a", 0, 0, 0]], "relaxed_in": "r²SCAN+U (U = 1 eV on Np)", "starting_structure": "a calculated one from the Alexandria database"}, "values": {"is_altermagnet": false, "largest_spin_moment_within_a_sphere_μB": 2.3}, "ground_state": {"method": "r²SCAN+U", "program": "dft", "energy_above_hull_meV_per_atom": 89, "magnetic_order": "antiferromagnetic", "kind_of_order_is_decided_in_this_method": false}, "notes_on_the_results": {"notes": ["In the calculated order, spins are parallel out to 4.01 Å, and opposed in all of the Np–Np pairs at 4.55 Å and in none at 5.39 Å. The real crystal's pattern can be another.", "It isn't an altermagnet, since a translation takes one spin's atoms to the other's, which makes the two spins' bands the same at every k-point. None of the orders that were searched is one.", "The remaining notes are on the crystal's structure and ground state.", "The crystal's relaxation began in space group R-3m with 7 atoms in the primitive cell, and didn't keep that symmetry.", "The magnetic order is undecided, since the lowest states are too close to rank with confidence.", "The crystal comes out as a metal with its U, which suits insulators: a U favours moments, and an order of charges or orbitals that would open a gap can be missed."]}}